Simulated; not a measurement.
{"conductor": "Ir (fcc)", "boundary": "Σ5 (001) twist boundary", "disorientation_deg": 36.9, "guest": "Ag", "series": ["The resistance that guests add to the Σ5 (001) twist boundary of Ir (fcc)", "The resistance that Ag adds to conductors' grain boundaries"], "method": "Landauer transmission at zero bias between two semi-infinite perfect crystals, from plane-wave PAW DFT in our DFT code, in r²SCAN, PBEsol, LAK (the meta-GGA of Lebeda, Aschebrock and Kümmel) and PBEsol+SOC (with spin–orbit coupling), all on one structure. The junction's potential comes from a slab of 140 atoms, with about 15 Å or more of each crystal, k-points that span 38 Å or more, a Gaussian smearing of 0.1 eV and no search for lower electronic states. Each crystal's potential comes from a bulk run of its own. The plane waves fade out smoothly around 570 eV in r²SCAN, 330 eV in PBEsol, 570 eV in LAK and 330 eV in PBEsol+SOC. The conductance per area, G, is averaged over the electrons' energies at 300 K, with the atoms at rest, and is summed over 734 inequivalent k-points in r²SCAN, which the program refined. With G₁ and G₂ the perfect crystals' ballistic conductances, the specific resistance is 1/G − (1/G₁ + 1/G₂)/2, a formula that takes the arriving electrons' directions to be randomised. 1 fΩ m² is 10⁻¹⁵ Ω m². Those sizes and methods are of the cell with 2.71 guests per nm². The clean boundary has the same cutoffs, in its own repeat.", "structure_found_by": "The clean boundary is flat, ordered and at 0 K. 1,067 trials on interatomic potentials, ranked by the learned potential PET-MAD, proposed its forms. r²SCAN relaxed the best in a periodic bicrystal, whose boundaries are about 14 Å apart, and this is the lowest that ended soundly, or the simplest that ties with it. It was then set between two perfect crystals at r²SCAN's lattice, which were held at the offset of that bicrystal's grains, and r²SCAN relaxed the 23 Å between them again, in a slab with about 7 Å or more of each. At 1.35 guests per nm², a learned potential proposed the guest's sites, r²SCAN relaxed 7 of them, and the lowest sound one was taken. Each denser cell starts from that site in a smaller repeat, with no new search, so it needn't be the lowest form at its coverage, and whether it would form wasn't calculated. Every cell was relaxed as a bicrystal with guests at one of its two boundaries, whose grains could part and slide, and then between perfect crystals as the clean one was. The guests are an ordered array, and not a random one. The dilute guest had no moment over 0.1 μB, so no cell has spin.", "tests": "On 15 ordered grain boundaries in 11 conductors, 25 Å of each crystal in the slab changed the resistance by at most 0.5%. Relaxing a region about 10 Å thicker around each of those boundaries changed its resistance by at most 2%. As a second code, SIESTA with TBtrans repeated 200 of our smaller ordered boundaries in PBEsol, on the same structures and by the same formula. Of those, 95 had a guest, and 183 were drawn at random. It gave no result on 2 more. Our DFT code's whole resistance differed from SIESTA's by a median 1.3%, and by at most 20%. In seven null tests, in which the guest was the host's own atom in a shaken supercell, the resistance came within 1.5% of the clean boundary's, and our margin for a real change is twice that. Without the refined run, what the guests add in the main method moved by a median 0.2% of the clean boundary's resistance, and by at most 3%, in 51 cells of 19 cases. A null test at copper's coherent twin was then 3.6% off, so without that run the margin is 7% at a boundary that reflects under a tenth.", "lab_check": "We found no usable measurement of what a known amount of an impurity adds to a boundary's resistance. On elemental metals' clean boundaries this method missed its lab check, as in earlier studies, since real polycrystals resisted up to several times as much.", "the_dilute_site": {"about": "In r²SCAN, PBEsol and RPBE, on r²SCAN's structures, scaled to each method's lattice, at a fixed length and at 0 K. A negative energy favours the boundary over the guest's lowest site in the bulk. In 20 tests, twice the area moved such an energy by about 0.04 eV on average (3 to 6% of the mean size), and by 0.2 eV at most. The lab check above isn't of these energies.", "sort": "in place of Ir", "distance_from_the_boundary's_plane_A": 0.85, "segregation_energy_eV": {"r²SCAN": -0.88, "PBEsol": -0.85, "RPBE": -0.85}}, "by_coverage": [{"guests_per_nm2": 1.35, "guests'_spacing_along_their_rows_and_between_those_A": [8.6, 8.6], "doubts": ["Some of these results are doubtful; see the notes after them."], "results": {"r²SCAN": {"specific_resistance_fOhm_m2": 0.679, "conductance_per_fOhm_m2": 0.8533, "perfect_crystal's_ballistic_conductance_per_fOhm_m2": 2.03, "percent_of_channels_reflected": 57.9, "percent_that_must_reflect_for_want_of_a_channel_at_the_same_wavevector_of_this_cell": 3.0, "program's_estimate_of_the_k_sum's_error_in_the_conductance_percent": 0.7}, "PBEsol": {"specific_resistance_fOhm_m2": 0.672, "conductance_per_fOhm_m2": 0.861, "perfect_crystal's_ballistic_conductance_per_fOhm_m2": 2.04, "percent_of_channels_reflected": 57.8, "percent_that_must_reflect_for_want_of_a_channel_at_the_same_wavevector_of_this_cell": 3.0, "program's_estimate_of_the_k_sum's_error_in_the_conductance_percent": 0.7}, "LAK": {"specific_resistance_fOhm_m2": 0.707, "conductance_per_fOhm_m2": 0.8271, "perfect_crystal's_ballistic_conductance_per_fOhm_m2": 1.99, "percent_of_channels_reflected": 58.5, "percent_that_must_reflect_for_want_of_a_channel_at_the_same_wavevector_of_this_cell": 3.0, "program's_estimate_of_the_k_sum's_error_in_the_conductance_percent": 0.8}, "PBEsol+SOC": {"specific_resistance_fOhm_m2": 0.677, "conductance_per_fOhm_m2": 0.8357, "perfect_crystal's_ballistic_conductance_per_fOhm_m2": 1.92, "percent_of_channels_reflected": 56.5, "percent_that_must_reflect_for_want_of_a_channel_at_the_same_wavevector_of_this_cell": 4.0, "program's_estimate_of_the_k_sum's_error_in_the_conductance_percent": 0.5}}, "clean_boundary's_specific_resistance_fOhm_m2": {"r²SCAN": 0.604, "PBEsol": 0.601, "LAK": 0.623, "PBEsol+SOC": 0.612}, "added_resistance_fOhm_m2": {"r²SCAN": 0.075, "PBEsol": 0.071, "LAK": 0.084, "PBEsol+SOC": 0.065}, "added_as_percent_of_the_clean": {"r²SCAN": 12, "PBEsol": 12, "LAK": 13, "PBEsol+SOC": 11}, "agreement": "All 4 methods with a value have it raise the resistance, by 11% to 13%.", "in_r²SCAN": {"guest's_neighbours_within_1.25_times_its_shortest_bonds_A": {"Ir": [2.79, 2.79, 2.79, 2.8, 2.81, 2.82, 2.82, 2.82, 2.9, 2.9, 2.9, 2.9]}, "widening_over_the_clean_boundary_A": 0.02, "grains'_slide_from_the_start_A": 0.01, "largest_change_in_a_distance_under_3.5_A_from_the_start_A": 0.01, "guest's_Bader_charge_e": 0.22}, "notes_on_the_results": {"doubts": ["In r²SCAN and PBEsol and LAK and PBEsol+SOC this cell or the clean one lacks the second, refined self-consistent run, so their difference is less sure."]}}, {"guests_per_nm2": 2.71, "guests'_spacing_along_their_rows_and_between_those_A": [6.1, 6.1], "doubts": ["Some of these results are doubtful; see the notes after them."], "results": {"r²SCAN": {"specific_resistance_fOhm_m2": 0.766, "conductance_per_fOhm_m2": 0.794, "perfect_crystal's_ballistic_conductance_per_fOhm_m2": 2.03, "percent_of_channels_reflected": 60.8, "percent_that_must_reflect_for_want_of_a_channel_at_the_same_wavevector_of_this_cell": 6.5, "program's_estimate_of_the_k_sum's_error_in_the_conductance_percent": 0.7}, "PBEsol": {"specific_resistance_fOhm_m2": 0.75, "conductance_per_fOhm_m2": 0.8063, "perfect_crystal's_ballistic_conductance_per_fOhm_m2": 2.04, "percent_of_channels_reflected": 60.5, "percent_that_must_reflect_for_want_of_a_channel_at_the_same_wavevector_of_this_cell": 6.0, "program's_estimate_of_the_k_sum's_error_in_the_conductance_percent": 0.6}, "LAK": {"specific_resistance_fOhm_m2": 0.806, "conductance_per_fOhm_m2": 0.7642, "perfect_crystal's_ballistic_conductance_per_fOhm_m2": 1.99, "percent_of_channels_reflected": 61.6, "percent_that_must_reflect_for_want_of_a_channel_at_the_same_wavevector_of_this_cell": 7.0, "program's_estimate_of_the_k_sum's_error_in_the_conductance_percent": 0.7}, "PBEsol+SOC": {"specific_resistance_fOhm_m2": 0.755, "conductance_per_fOhm_m2": 0.7841, "perfect_crystal's_ballistic_conductance_per_fOhm_m2": 1.92, "percent_of_channels_reflected": 59.2, "percent_that_must_reflect_for_want_of_a_channel_at_the_same_wavevector_of_this_cell": 6.0, "program's_estimate_of_the_k_sum's_error_in_the_conductance_percent": 0.6}}, "clean_boundary's_specific_resistance_fOhm_m2": {"r²SCAN": 0.604, "PBEsol": 0.601, "LAK": 0.623, "PBEsol+SOC": 0.612}, "added_resistance_fOhm_m2": {"r²SCAN": 0.162, "PBEsol": 0.149, "LAK": 0.183, "PBEsol+SOC": 0.144}, "added_as_percent_of_the_clean": {"r²SCAN": 27, "PBEsol": 25, "LAK": 29, "PBEsol+SOC": 23}, "agreement": "All 4 methods with a value have it raise the resistance, by 23% to 29%.", "in_r²SCAN": {"guest's_neighbours_within_1.25_times_its_shortest_bonds_A": {"Ir": [2.8, 2.8, 2.8, 2.8, 2.82, 2.82, 2.82, 2.82, 2.91, 2.91, 2.91, 2.91]}, "widening_over_the_clean_boundary_A": 0.04, "grains'_slide_from_the_start_A": 0.0, "largest_change_in_a_distance_under_3.5_A_from_the_start_A": 0.04, "guest's_Bader_charge_e": 0.22}, "notes_on_the_results": {"doubts": ["In r²SCAN and PBEsol and LAK and PBEsol+SOC this cell or the clean one lacks the second, refined self-consistent run, so their difference is less sure."]}}], "the_boundary": {"about": "In r²SCAN, for the clean boundary in the periodic bicrystal. A bond joins atoms within 3.28 Å. An atom is disturbed if its neighbours lie, as a root mean square, over a tenth of the shortest bond from their places in either grain.", "lattice_constants_A": [3.845, 3.845, 3.845], "energy_J_m2": 1.34, "excess_volume_A3_per_A2": 0.26, "repeat's_area_A2": 37.0, "the_boundary's_plane_is": "no mirror or glide plane", "disturbed_atoms_per_nm2": 27.1, "net_bonds_missing_per_nm2": 21.6, "shortest_distances_A": {"bicrystal": {"Ir–Ir": 2.5}, "bulk": {"Ir–Ir": 2.72}}}, "structure_at_2.71_guests_per_nm2": {"guest's_place_among_the_atoms_between_counted_from_0": 29, "repeat_in_the_plane_A": [[6.0794, 0.0, 0.0], [0.0, 6.0794, 0.0]], "lower_crystal": {"fills_the_heights_below_A": 2.058, "vectors_A": [[-1.2159, 2.4318, 0.0], [-2.4318, -1.2159, 0.0], [1.8238, -0.6079, 1.9225]], "atoms_A": [["Ir", 5.478, 4.257, 6.865]]}, "atoms_between_A": [["Ir", 1.83, 5.475, 3.02], ["Ir", 5.481, 4.257, 3.02], ["Ir", 3.047, 3.04, 3.012], ["Ir", 0.612, 1.824, 3.02], ["Ir", 4.263, 0.606, 3.02], ["Ir", 3.654, 4.865, 4.936], ["Ir", 1.222, 3.648, 4.936], ["Ir", 4.871, 2.433, 4.936], ["Ir", 2.439, 1.216, 4.936], ["Ir", 0.007, 0.001, 4.94], ["Ir", 3.047, 3.04, 6.856], ["Ir", 5.468, 4.257, 6.866], ["Ir", 0.625, 1.823, 6.866], ["Ir", 1.829, 5.461, 6.866], ["Ir", 4.264, 0.619, 6.866], ["Ir", 0.007, 0.0, 8.788], ["Ir", 1.213, 3.653, 8.784], ["Ir", 3.66, 4.874, 8.784], ["Ir", 2.433, 1.206, 8.784], ["Ir", 4.88, 2.427, 8.784], ["Ir", 3.047, 3.04, 10.693], ["Ir", 4.259, 0.618, 10.71], ["Ir", 1.834, 5.462, 10.709], ["Ir", 0.625, 1.827, 10.71], ["Ir", 5.469, 4.252, 10.71], ["Ir", 4.859, 2.494, 12.58], ["Ir", 2.501, 1.227, 12.58], ["Ir", 1.234, 3.585, 12.58], ["Ir", 3.592, 4.852, 12.58], ["Ag", 0.006, -0.001, 12.89], ["Ir", 3.046, 3.038, 14.613], ["Ir", 1.839, 0.61, 14.941], ["Ir", 0.618, 4.244, 14.941], ["Ir", 4.252, 5.464, 14.942], ["Ir", 5.472, 1.83, 14.941], ["Ir", 4.859, 3.646, 16.763], ["Ir", 2.436, 4.851, 16.762], ["Ir", 1.231, 2.428, 16.763], ["Ir", 3.654, 1.223, 16.763], ["Ir", 0.006, -0.003, 16.775], ["Ir", 4.255, 5.47, 18.698], ["Ir", 0.612, 4.247, 18.698], ["Ir", 5.478, 1.827, 18.698], ["Ir", 3.045, 3.037, 18.701], ["Ir", 1.835, 0.604, 18.698], ["Ir", 4.867, 3.651, 20.62], ["Ir", 2.431, 4.859, 20.62], ["Ir", 3.659, 1.215, 20.62], ["Ir", 1.222, 2.423, 20.62], ["Ir", 0.005, 6.076, 20.63], ["Ir", 0.613, 4.252, 22.548], ["Ir", 5.476, 1.821, 22.548], ["Ir", 4.26, 5.469, 22.548], ["Ir", 3.045, 3.037, 22.546], ["Ir", 1.829, 0.605, 22.548], ["Ir", 2.438, 4.86, 24.464], ["Ir", 1.221, 2.431, 24.465], ["Ir", 0.005, -0.003, 24.468], ["Ir", 4.868, 3.643, 24.465], ["Ir", 3.651, 1.213, 24.465]], "upper_crystal": {"fills_the_heights_above_A": 25.426, "vectors_A": [[-2.4318, 1.2159, 0.0], [-1.2159, -2.4318, 0.0], [1.8238, 0.6079, 1.9225]], "atoms_A": [["Ir", 4.868, 3.645, 20.62]]}}, "run_times": ["r²SCAN relaxation between two leads, in our DFT code (100 atoms): 26 s on one H200.", "r²SCAN relaxation of a bicrystal and its third vector, in our DFT code, 2 runs (140 atoms): 241 to 248 s each on 32 vCPUs (Intel Xeon).", "r²SCAN relaxation between two leads, in our DFT code, 2 runs (100 to 200 atoms): 320 to 1,062 s each on 32 vCPUs (AMD EPYC).", "r²SCAN transmission in our DFT code, 2 runs (140 to 280 atoms): 175 to 545 s each on one H100.", "PBEsol transmission in our DFT code, 3 runs (140 to 280 atoms): 1,394 to 5,763 s each on 32 vCPUs (AMD EPYC, Intel Xeon).", "LAK transmission in our DFT code, in which at least one calculation stopped for want of memory: 806 s on 32 vCPUs (Intel Xeon).", "LAK transmission in our DFT code, 2 runs (140 to 280 atoms): 201 to 665 s each on one H100.", "PBEsol+SOC transmission in our DFT code, 3 runs (140 to 280 atoms): 736 to 3,754 s each on one H100.", "r²SCAN relaxation of a bicrystal and its third vector, in our DFT code, 2 runs (70 atoms): 140 to 207 s each on 16 vCPUs (AMD EPYC 9755, Intel Xeon 6975P-C).", "r²SCAN transmission in our DFT code (140 atoms): 2,761 s on 32 vCPUs (Intel Xeon).", "LAK transmission in our DFT code (140 atoms): 3,899 s on 32 vCPUs (Intel Xeon)."]}